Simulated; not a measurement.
{"formula": "Sr1.3Ca0.7CuO3", "space_group": "Immm", "property": "random alloy", "of": {"alloy": "(Sr1-xCax)2CuO3", "x": 0.35}, "method": {"name": "r²SCAN on a special quasirandom cell of 60 atoms, at 0 K and without the entropy of mixing; the gap is HSE06's without spin–orbit coupling, from that cell's highest filled level to its lowest empty one", "program": "The DFT code, and icet 4.0 for the arrangement", "known_error": "In our tests on nine magnetic oxides of copper, HSE06's gap was always wider than the measured one, by 1.4 eV on average."}, "notes": ["The gap is that of one small arrangement, whose outermost levels may lie on a few atoms, so it can differ in a larger cell.", "Without a U, r²SCAN's gap in a compound with moments on an open d shell can be several times too narrow, or missing.", "r²SCAN can choose the wrong magnetic order for an end member, or give one to a crystal that really has none.", "The distances are means over each shared site's 7 nearest atoms.", "Our list of phases has no other structure of this formula, so none was compared."], "structure": {"cell": {"a": 3.423, "b": 3.868, "c": 12.472}, "sites": [[{"Sr": 0.65, "Ca": 0.35}, "4i", 0, 0, 0.352], ["Cu", "2a", 0, 0, 0], ["O", "2d", 0.5, 0, 0.5], ["O", "4i", 0, 0, 0.1565]], "relaxed_in": "r²SCAN", "starting_structure": "one between the relaxed Sr2CuO3 and Ca2CuO3, both begun in the structure of Sr2CuO3, which is a measured one from the Crystallography Open Database"}, "values": {"band_gap_eV": 3.17, "mixing_energy_meV_per_atom": 13.8, "interaction_parameter_eV_per_shared_site": 0.182, "formation_energy_eV_per_atom": -2.339, "net_spin_moment_μB_per_atom": 0.0, "mean_sizes_of_spin_moments_in_atomic_spheres_μB": {"Cu": 0.46}, "density_g_per_cm3": 5.1, "volume_Å3_per_atom": 13.76, "volume_above_vegards_law_percent": 0.3, "mean_nearest_neighbour_distances_Å": {"Sr–O": 2.57, "Ca–O": 2.5}}, "ground_state": {"method": "r²SCAN", "program": "dft", "energy_above_hull_meV_per_atom": 14}, "notes_on_the_results": {"notes": ["The cell's spins were started in the antiferromagnetic order that was found for Sr2CuO3. No other start was tried, so a lower state may exist, and a real alloy's spins may be disordered. The mixing energy is taken from each end member's own lowest state, which for Ca2CuO3 is antiferromagnetic.", "The structure is the supercell's average, in Sr2CuO3's symmetry, and the atoms lie up to 0.17 Å from its sites. A learned potential took the relaxation's first steps, and DFT finished it.", "The formation energy is relative to fcc Ca, fcc Sr (ferromagnetic in r²SCAN, unlike the real metal; the moments lower it by about 8 meV per atom), fcc Cu and O₂ molecules."]}, "run_times": {"this_property": ["r²SCAN single point, 23 runs: from 4 s (6 atoms, 336 k-points, light settings) to 14 s (12 atoms, 196 k-points, spin-polarised, light settings) on 4 vCPUs, summing to 2.9 min.", "r²SCAN single point, 10 runs (spin-polarised): from 5 s (12 atoms, 200 k-points, light settings) to 2.8 min (60 atoms, 48 k-points) on 16 vCPUs (AMD EPYC), summing to 4.4 min.", "r²SCAN relaxation, 4 runs: from 10 s (6 atoms, 480 k-points, 5 steps) to 16 s (12 atoms, 60 k-points, spin-polarised, 6 steps) on 4 vCPUs, summing to 49 s.", "r²SCAN relaxation, 7 runs: from 8 s (6 atoms, 1,125 k-points, 5 steps) to 72 s (60 atoms, 12 k-points, spin-polarised, 4 steps) on 16 vCPUs (AMD EPYC), summing to 2.1 min.", "r²SCAN single point with band energies, 9 runs (spin-polarised): from 14 s (12 atoms, 240 k-points, bands at 15 k-points) to 8.1 min (60 atoms, 48 k-points, bands at 106 k-points) on 16 vCPUs (AMD EPYC), summing to 24 min.", "The learned potential PET-MAD, first guess at the structure, which DFT may not use (6 atoms): 10 s on 4 vCPUs (AMD EPYC).", "The learned potential PET-OMat, relaxations of the shaken end members, with the choice of their supercell (60 atoms): 21 s on 4 vCPUs (Intel Xeon).", "icet and the learned potential PET-OMat, search for a special quasirandom structure, and its relaxation to start DFT from (60 atoms): 27 s on 4 vCPUs (Intel Xeon).", "HSE06 single point with band energies (60 atoms, 8 k-points, bands at 3 k-points, spin-polarised): 4.4 min on 32 vCPUs (AMD EPYC).", "Together these used 11 vCPU-hours.", "Its runs, timed or not, include those on its pure end members."]}}